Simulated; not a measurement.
{"formula": "Ba2CoIrGa6", "space_group": "R-3m", "property": "orbital make-up of the electronic states", "method": {"name": "r²SCAN, with Löwdin's projections of the states", "program": "our DFT code", "known_error": "In our tests on 61 crystals, our DFT code and VASP agreed within 0.05 eV on a centre and 1 point on a share nine times in ten, but another choice of orbitals often changes a share by 10 to 60% of itself, and typically moves a centre by 0.1 eV, or by 0.3 for an early metal's d and 0.7 for a metal's p."}, "notes": ["Our DFT code projects the states on free atoms' orbitals, made orthogonal by Löwdin's method, and our own script averages over energy, so counts and shares are approximate.", "A shell's centre is the mean energy of the middle 80% of its filled states, over all its element's atoms, and its marks are the means around their 10% and 90% points. Its count includes its share of the bonds, so a formally empty shell has one too.", "Energies are from the Fermi level, and states are counted down to −12 eV, or −17 for Ba 5p, Ga 4s and Ga 4p. A shell may have gaps between its marks, so its centre is a mean and needn't be a level. Weight in a distant band can pull a mark far out, and the centre too.", "Densities of states are of both spins, and are converged to about 5%, except beside narrow peaks and in dips. Those at the Fermi level are averaged over about 0.1 eV, so beside a steep edge they take in its tail.", "The rest of the states lies in shells that aren't named, such as most elements' outer s, or in no orbital, as between the atoms. Most metals' empty p shells aren't projected on, so their neighbours' counts and shares take in part of that weight.", "The empty d shell of Ba is projected on for the shares, and not for the counts.", "The d shell of Ba is wide enough to take in part of the neighbours' states, so its weight at the Fermi level can be too high.", "These states are calculated without spin–orbit coupling, which would split Ba 5p and Ir 5d.", "The remaining notes are on the crystal's structure and ground state.", "r²SCAN puts the magnetic metals Cr, Fe and Co too low in energy beside many of their compounds, so one that has been made can seem unstable, most of all where that element is among its competing phases."], "values": {"filled_shells": {"Ba 5p": {"electrons_per_atom": 5.9, "centre_eV": -13.85, "lower_mark_eV": -14.1, "upper_mark_eV": -12.6}, "Co 3d": {"electrons_per_atom": 8.0, "centre_eV": -1.91, "lower_mark_eV": -3.2, "upper_mark_eV": -0.5}, "Ir 5d": {"electrons_per_atom": 8.1, "centre_eV": -3.35, "lower_mark_eV": -5.4, "upper_mark_eV": -1.5}, "Ga 4s": {"electrons_per_atom": 1.3, "centre_eV": -6.49, "lower_mark_eV": -9.0, "upper_mark_eV": -3.5}, "Ga 4p": {"electrons_per_atom": 2.2, "centre_eV": -3.16, "lower_mark_eV": -8.6, "upper_mark_eV": -0.6}}, "states_at_the_fermi_level_per_eV_per_atom": 0.26, "mean_states_per_eV_per_atom_in_ranges_from_the_fermi_level": {"−1.5 to 0 eV": 0.43, "−0.3 to 0 eV": 0.46, "0 to 0.3 eV": 0.2, "0 to 1.5 eV": 0.48}, "shares_at_the_fermi_level_percent": {"Ga 4p": 38, "Co 3d": 28, "Ba 5d": 16, "Ir 5d": 10, "Ga 4s": 2, "the rest": 5}, "states_at_the_fermi_level_per_eV_per_atom_of_its_element": {"Ba 5d": 0.21, "Co 3d": 0.74, "Ir 5d": 0.27, "Ga 4s": 0.01, "Ga 4p": 0.17}}, "structure": {"cell": {"a": 6.627, "c": 16.863}, "sites": [["Ba", "6c", 0, 0, 0.2782], ["Co", "3a", 0, 0, 0], ["Ir", "3b", 0, 0, 0.5], ["Ga", "18h", 0.1418, 0.8582, 0.1002]], "relaxed_in": "r²SCAN", "starting_structure": "a calculated one from the Alexandria database"}, "ground_state": {"method": "r²SCAN", "program": "our DFT code", "energy_above_hull_meV_per_atom": 25, "magnetic_order": "none"}, "notes_on_the_results": {"notes": ["Within 1.5 eV of the Fermi level the density of states, per eV and atom and averaged over about 0.1 eV, is highest (0.97) at +1.20 eV. Within 1.5 eV of the Fermi level it is lowest (0.18) at +0.15 eV."]}, "run_times": {"this_property": ["Our DFT code, r²SCAN single point with density of states, 2 runs (10 atoms, 7×7×7 k-mesh, 12×12×12 k-mesh for the density of states): 23 to 30 s each on 16 vCPUs (AMD EPYC).", "Of these, the runs added for the analysis of the shells (methods run: r²SCAN) used 6.1 vCPU-minutes.", "Of these, the runs added for the analysis of the Fermi level (methods run: r²SCAN) used 8.0 vCPU-minutes.", "A calculation may also rest on runs that weren't added for it."]}}